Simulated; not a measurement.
{"material": "amorphous SiO₂/largely crystalline HfO₂ with an oxide layer of 50% Dy and 50% Ta", "family": "dipole layers between amorphous silica and largely crystalline hafnia", "design": {"dopant": "Ta", "codopant": "Dy", "share": 50}, "added_cations_1e14_per_cm2": {"Dy": 3.63, "Ta": 3.63}, "method": "Learned potentials made this structure. NEP89 quenched the two films, and PET-MAD relaxed them, and then, with every mass set to 25 u, melted the middle of the stack at 5000 K, held it at 3200 K for 4.5 ps, cooled it to 1400 K in 9 ps and then to 100 K, and relaxed it. r²SCAN in our DFT code at 500 eV (PAW, Γ point, dipole correction) then relaxed it for up to 12 steps, towards 0.12 eV/Å. Atoms tagged 0 stayed where the potentials put them, and those tagged 2 moved as one body. The undoped stacks' and crystalline oxides' values were calculated beforehand in our DFT code, with the same PAW files. A threshold shift is the vacuum step of a blank, which is the same stack with a layer of HfO₂, less this stack's. The learned potential is poor for open 4f shells, so it melted Y in place of Dy, and only the DFT relaxation tells the two apart. There Dy is trivalent, with its 4f electrons held in the core, so their levels are left out of the gap.", "check_against_measurements": "This method missed its check: for six elements, differences between mean shifts were 0.32 V off, where 0.25 was allowed and predicting no change gives 0.44. That supports a large change's direction, and not its size. The other quantities are unchecked. Measured with Dy alone, in other stacks: about −0.25 V from a 1 nm cap, of which an unknown share reached the interface (Van Elshocht et al., Journal of Vacuum Science and Technology B 27, 209, 2009).", "limits": "There is no silicon channel, gate metal or fixed charge, and the layer was put at the interface by hand. The potentials have no explicit long-range electrostatics. PET-MAD's energies favour large dipoles more than r²SCAN's do, so it probably exaggerates differences between layers. The slab's free faces can set its gap. The melt's height is fixed by an assumed volume for each oxide, which the added thickness mostly repeats.", "note": "This is one small glass. Its step scatters from glass to glass by 0.6 to 1.2 V, depending on the layer, so only the mean of many is a prediction. A state's shares are as our DFT code divides it among the atoms, and another division would give other shares.", "caution": "Some of these results are doubtful; see the notes after them.", "zero_of_the_shifts": "The blank only adds HfO₂ to HfO₂, which should shift nothing, yet its vacuum step lies 0.26 ± 0.05 V from that of the stack with no layer, for an unknown cause. So the zero of these shifts is unsure by about that much, and those from the blank were mostly more negative than the measured ones. This layer's mean shift is negative from the blank and positive from the stack with no layer, so the calculation doesn't show which way it moves a threshold.", "threshold_shift_of_all_cells_V": {"mean": -0.116, "standard_error": 0.074, "cells": 128, "mean_from_the_stack_with_no_layer": 0.149}, "r2SCAN": {"vacuum_step_hafnia_less_silica_eV": -2.789, "slab_gap_eV": 1.64, "highest_filled_state_shares": {"O": 0.95, "Si": 0.04, "Hf": 0.0, "Dy": 0.01, "Ta": 0.0}, "lowest_empty_state_shares": {"O": 0.35, "Si": 0.0, "Hf": 0.15, "Dy": 0.01, "Ta": 0.49}, "threshold_shift_V": 0.786, "largest_force_left_eV_per_angstrom": 0.114, "dopants": {"Dy": {"effective_coordination_number": 4.78, "oxygen_bond_angstrom": 2.218, "share_of_its_oxygens_on_Si": 0.47, "share_of_its_oxygens_on_Hf": 0.63}, "Ta": {"effective_coordination_number": 5.4, "oxygen_bond_angstrom": 1.969, "share_of_its_oxygens_on_Si": 0.1, "share_of_its_oxygens_on_Hf": 0.9}}, "Si_O_Si_bridges": 41, "oxygens_on_one_Si": 14, "O_O_bonds": 0}, "structure_from_the_learned_potentials": {"cell_angstrom": [10.5, 10.5, 30.0], "elements": "O O Si O Si Si Si O O O O Si O O O O O O O Si O Si O Si O Si Si O O Si O Si O O O O O Si O O Si O Si Si O O Si O O O O Si Si O O O Si O Si O O O O O O O O Si O Si Si O Hf O O Hf O Hf O O Hf O Hf O O O O O Hf Hf O O Hf O O O O Hf O O Hf O O O O O O O Hf Hf O O O O Hf O Hf O Hf Hf O O Hf Hf Hf O O Hf O O Hf O Hf O O O O Hf O Hf O O O O O O Dy O Dy O Ta O Ta O O O O Ta Dy O Dy O O O O O O Ta", "tags": "011100011011011010010101011011011011110001000101111110110001100010011101221111111222212112211211212112111122122121222221122211212222211122112121111111111111111111111111", "positions_angstrom": [[1.367, 3.552, 9.106], [1.149, 5.136, 11.279], [4.349, 3.127, 11.923], [5.346, 2.419, 10.942], [2.68, 0.043, 7.311], [1.785, 3.06, 7.61], [7.221, 2.867, 5.995], [4.637, 9.464, 17.292], [8.901, 8.823, 10.876], [1.906, 1.447, 7.543], [6.356, 9.095, 11.317], [3.968, 9.698, 15.8], [5.672, 4.278, 8.698], [0.906, 0.307, 17.897], [3.795, 8.105, 15.427], [3.459, 10.0, 8.657], [4.233, 2.15, 13.261], [0.466, 3.497, 6.685], [2.461, 7.602, 8.637], [1.553, 2.327, 14.812], [6.526, 1.433, 5.594], [0.964, 10.386, 16.305], [8.234, 2.994, 7.347], [7.637, 9.827, 10.636], [9.153, 5.465, 6.617], [5.729, 5.883, 12.597], [8.028, 0.604, 13.67], [6.089, 9.77, 6.828], [7.957, 0.848, 10.879], [4.918, 8.696, 11.898], [8.081, 5.749, 8.936], [10.487, 9.083, 10.925], [0.37, 2.556, 11.329], [5.876, 3.805, 6.208], [1.477, 1.439, 13.467], [0.616, 7.81, 11.77], [4.72, 4.635, 12.442], [1.439, 3.62, 10.731], [10.291, 7.312, 7.93], [7.688, 7.738, 7.406], [4.943, 3.433, 7.519], [9.315, 1.504, 13.219], [8.811, 6.591, 7.738], [9.366, 3.856, 6.465], [3.839, 0.305, 6.164], [3.791, 8.407, 10.775], [5.399, 0.698, 6.56], [2.884, 3.216, 11.256], [9.237, 6.117, 11.442], [6.711, 5.996, 11.32], [4.987, 7.323, 12.749], [0.228, 6.216, 12.034], [8.043, 5.412, 10.567], [5.242, 8.067, 8.618], [8.175, 3.849, 10.706], [9.322, 3.378, 16.397], [3.756, 8.474, 9.189], [8.5, 3.417, 5.076], [6.584, 8.789, 7.995], [4.36, 9.976, 12.718], [0.066, 9.205, 15.786], [1.533, 9.385, 7.015], [3.312, 3.668, 7.308], [7.314, 9.8, 9.044], [6.558, 0.991, 13.108], [0.505, 9.265, 9.408], [5.182, 1.82, 7.75], [0.213, 1.37, 12.407], [7.812, 0.942, 15.251], [5.016, 0.755, 13.468], [1.046, 8.33, 8.194], [0.373, 10.396, 11.765], [8.429, 9.622, 23.39], [4.931, 0.558, 24.917], [10.135, 5.853, 19.467], [10.274, 2.22, 17.773], [1.58, 6.826, 20.575], [4.967, 5.434, 19.606], [3.012, 1.361, 19.24], [4.953, 9.352, 21.178], [10.197, 7.676, 20.812], [10.176, 5.49, 23.108], [1.424, 4.371, 23.394], [3.179, 0.234, 23.105], [3.177, 5.482, 23.099], [3.435, 4.112, 19.061], [10.179, 0.239, 23.097], [6.613, 6.549, 19.274], [10.339, 2.982, 20.766], [6.678, 6.958, 24.49], [1.426, 0.556, 24.918], [3.49, 6.774, 18.831], [4.59, 7.396, 17.065], [1.424, 2.998, 24.868], [4.868, 4.169, 21.286], [6.421, 7.39, 16.346], [4.923, 3.0, 24.872], [7.424, 2.149, 16.627], [3.176, 2.956, 22.912], [8.748, 6.212, 15.305], [8.583, 10.283, 19.482], [8.426, 5.81, 24.924], [8.06, 5.379, 17.573], [7.576, 1.348, 20.441], [2.94, 9.392, 19.338], [1.409, 9.358, 21.285], [10.177, 8.213, 22.911], [6.677, 8.211, 22.907], [6.66, 8.015, 20.79], [10.178, 6.96, 24.496], [4.928, 5.808, 24.913], [4.866, 6.83, 21.06], [10.179, 2.963, 22.91], [8.424, 9.276, 21.294], [3.179, 6.955, 24.487], [3.178, 8.208, 22.903], [10.179, 1.706, 24.492], [6.679, 0.239, 23.1], [6.679, 1.704, 24.495], [3.138, 2.814, 20.724], [10.178, 1.145, 19.858], [8.429, 0.557, 24.918], [1.428, 9.622, 23.389], [3.178, 1.705, 24.496], [1.598, 5.338, 19.004], [1.478, 4.191, 21.216], [8.427, 8.252, 24.864], [3.218, 8.021, 20.775], [4.927, 8.25, 24.861], [8.43, 2.998, 24.866], [4.927, 4.367, 23.393], [6.679, 5.486, 23.102], [8.428, 4.374, 23.396], [4.883, 0.276, 15.039], [4.986, 1.753, 20.804], [8.65, 1.002, 17.806], [1.43, 8.25, 24.862], [4.929, 9.621, 23.389], [6.835, 9.315, 19.206], [10.384, 4.988, 15.573], [1.43, 5.809, 24.919], [2.839, 2.638, 15.708], [6.673, 2.96, 22.915], [2.489, 10.294, 15.871], [0.224, 6.187, 13.684], [9.108, 3.434, 19.084], [6.991, 2.502, 9.681], [8.376, 6.728, 20.888], [4.379, 3.265, 16.962], [5.056, 5.402, 17.202], [1.538, 0.175, 19.802], [1.039, 3.299, 18.956], [6.963, 5.656, 15.898], [0.823, 3.715, 14.476], [0.521, 1.436, 15.844], [6.537, 3.98, 19.401], [10.155, 8.987, 19.342], [8.27, 5.24, 19.401], [9.559, 8.078, 14.285], [5.749, 1.708, 17.678], [4.949, 0.124, 19.169], [1.116, 5.468, 17.066], [8.39, 4.004, 21.29], [1.568, 1.572, 21.208], [8.333, 9.538, 13.526], [6.451, 5.704, 14.067], [6.417, 3.731, 15.916], [6.574, 2.785, 20.913]]}, "structure_after_r2SCAN": {"cell_angstrom": [10.5, 10.5, 30.0], "elements": "O O Si O Si Si Si O O O O Si O O O O O O O Si O Si O Si O Si Si O O Si O Si O O O O O Si O O Si O Si Si O O Si O O O O Si Si O O O Si O Si O O O O O O O O Si O Si Si O Hf O O Hf O Hf O O Hf O Hf O O O O O Hf Hf O O Hf O O O O Hf O O Hf O O O O O O O Hf Hf O O O O Hf O Hf O Hf Hf O O Hf Hf Hf O O Hf O O Hf O Hf O O O O Hf O Hf O O O O O O Dy O Dy O Ta O Ta O O O O Ta Dy O Dy O O O O O O Ta", "tags": "011100011011011010010101011011011011110001000101111110110001100010011101221111111222212112211211212112111122122121222221122211212222211122112121111111111111111111111111", "positions_angstrom": [[1.367, 3.552, 9.106], [1.114, 5.268, 11.206], [4.354, 3.251, 11.916], [5.301, 2.481, 10.938], [2.68, 0.043, 7.311], [1.785, 3.06, 7.61], [7.221, 2.867, 5.995], [4.672, 9.701, 17.317], [8.892, 8.968, 10.946], [1.906, 1.447, 7.543], [6.338, 9.208, 11.344], [3.943, 9.96, 15.854], [5.672, 4.278, 8.698], [0.82, 0.649, 17.939], [3.653, 8.378, 15.492], [3.459, 10.0, 8.657], [4.222, 2.282, 13.258], [0.466, 3.497, 6.685], [2.461, 7.602, 8.637], [1.559, 2.566, 14.785], [6.526, 1.433, 5.594], [0.965, 10.713, 16.355], [8.234, 2.994, 7.347], [7.606, 9.927, 10.626], [9.153, 5.465, 6.617], [5.751, 6.025, 12.565], [8.006, 0.756, 13.679], [6.089, 9.77, 6.828], [7.923, 0.948, 10.844], [4.896, 8.802, 11.904], [8.081, 5.749, 8.936], [10.475, 9.203, 10.921], [0.374, 2.686, 11.353], [5.876, 3.805, 6.208], [1.454, 1.574, 13.511], [0.571, 7.95, 11.835], [4.785, 4.742, 12.451], [1.438, 3.734, 10.715], [10.291, 7.312, 7.93], [7.688, 7.738, 7.406], [4.943, 3.433, 7.519], [9.308, 1.609, 13.198], [8.811, 6.591, 7.738], [9.366, 3.856, 6.465], [3.839, 0.305, 6.164], [3.784, 8.461, 10.78], [5.399, 0.698, 6.56], [2.876, 3.404, 11.299], [9.219, 6.241, 11.394], [6.688, 6.183, 11.266], [4.978, 7.442, 12.784], [0.199, 6.327, 11.993], [8.006, 5.504, 10.572], [5.242, 8.067, 8.618], [8.078, 3.956, 10.833], [9.287, 3.71, 16.375], [3.756, 8.474, 9.189], [8.5, 3.417, 5.076], [6.584, 8.789, 7.995], [4.326, 10.091, 12.706], [0.145, 9.501, 15.776], [1.533, 9.385, 7.015], [3.312, 3.668, 7.308], [7.314, 9.8, 9.044], [6.544, 1.089, 13.084], [0.505, 9.265, 9.408], [5.182, 1.82, 7.75], [0.218, 1.492, 12.412], [7.781, 1.231, 15.228], [4.996, 0.88, 13.43], [1.046, 8.33, 8.194], [0.398, 10.513, 11.765], [8.4, 9.96, 23.409], [4.902, 0.895, 24.936], [10.122, 6.237, 19.467], [10.233, 2.596, 17.774], [1.546, 7.17, 20.62], [4.936, 5.776, 19.608], [2.958, 1.702, 19.246], [4.915, 9.709, 21.193], [10.17, 8.023, 20.823], [10.148, 5.827, 23.128], [1.396, 4.708, 23.413], [3.15, 0.572, 23.125], [3.148, 5.819, 23.118], [3.405, 4.441, 19.089], [10.15, 0.577, 23.117], [6.557, 6.938, 19.26], [10.295, 3.346, 20.778], [6.65, 7.295, 24.51], [1.398, 0.894, 24.938], [3.426, 7.1, 18.85], [4.562, 7.651, 17.058], [1.395, 3.336, 24.888], [4.854, 4.519, 21.309], [6.341, 7.652, 16.193], [4.895, 3.337, 24.891], [7.367, 2.427, 16.598], [3.148, 3.293, 22.931], [8.808, 6.556, 15.285], [8.556, 10.652, 19.51], [8.397, 6.147, 24.944], [8.06, 5.795, 17.568], [7.582, 1.724, 20.495], [2.897, 9.734, 19.344], [1.382, 9.704, 21.312], [10.148, 8.55, 22.931], [6.649, 8.548, 22.927], [6.618, 8.379, 20.792], [10.15, 7.297, 24.516], [4.899, 6.146, 24.933], [4.83, 7.185, 21.061], [10.15, 3.301, 22.93], [8.396, 9.633, 21.317], [3.15, 7.292, 24.506], [3.149, 8.545, 22.922], [10.151, 2.044, 24.511], [6.651, 0.576, 23.12], [6.65, 2.042, 24.515], [3.102, 3.146, 20.73], [10.136, 1.511, 19.901], [8.4, 0.894, 24.937], [1.399, 9.959, 23.409], [3.15, 2.042, 24.516], [1.569, 5.679, 18.991], [1.447, 4.53, 21.241], [8.399, 8.589, 24.883], [3.177, 8.362, 20.78], [4.898, 8.587, 24.88], [8.401, 3.336, 24.885], [4.899, 4.704, 23.412], [6.65, 5.823, 23.121], [8.4, 4.711, 23.415], [4.878, 0.44, 15.015], [4.968, 2.118, 20.76], [8.602, 1.395, 17.848], [1.401, 8.587, 24.882], [4.9, 9.958, 23.409], [6.808, 9.702, 19.238], [10.404, 5.247, 15.498], [1.401, 6.146, 24.939], [2.85, 2.926, 15.658], [6.644, 3.297, 22.934], [2.526, 10.665, 16.049], [0.216, 6.304, 13.643], [9.089, 3.83, 19.088], [6.969, 2.622, 9.69], [8.334, 7.089, 20.88], [4.343, 3.593, 16.968], [5.008, 5.698, 17.28], [1.492, 0.524, 19.825], [1.004, 3.645, 18.983], [7.031, 5.976, 15.823], [0.796, 3.922, 14.424], [0.52, 1.753, 15.877], [6.532, 4.348, 19.411], [10.136, 9.355, 19.379], [8.25, 5.623, 19.374], [9.772, 8.359, 14.183], [5.683, 2.005, 17.65], [4.889, 0.454, 19.157], [1.102, 5.714, 17.045], [8.364, 4.361, 21.319], [1.537, 1.912, 21.235], [8.315, 9.685, 13.64], [6.558, 5.867, 13.997], [6.414, 4.067, 15.973], [6.552, 3.156, 20.925]]}, "notes_on_the_results": {"known_limit": "Where our DFT code holds a lanthanide's 4f shell in the core, it uses pslibrary's PAW files with an added f projector. That projector was set by agreement with VASP, so a repeat in VASP isn't wholly independent. "}, "run_times": ["melt and quench of 2 cells with the learned potential PET-MAD, 64 runs (168 atoms): 2,017 to 6,355 s each on 4 vCPUs (AMD EPYC, Intel Xeon).", "r²SCAN relaxation in our DFT code, 128 runs (168 atoms): 111 to 1,017 s each on 16 vCPUs (AMD EPYC, Intel Xeon).", "HSE06 single point in our DFT code, 4 runs (168 atoms): 610 to 1,222 s each on 16 vCPUs (AMD EPYC, Intel Xeon)."]}